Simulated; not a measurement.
{"material": "amorphous SiO₂/largely crystalline HfO₂ with an oxide layer of 50% Po and 50% Zr", "family": "dipole layers between amorphous silica and largely crystalline hafnia", "design": {"dopant": "Zr", "codopant": "Po", "share": 50}, "added_cations_1e14_per_cm2": {"Po": 3.63, "Zr": 3.63}, "method": "Learned potentials made this structure. NEP89 quenched the two films, and PET-MAD relaxed them, and then, with every mass set to 25 u, melted the middle of the stack at 5000 K, held it at 3200 K for 4.5 ps, cooled it to 1400 K in 9 ps and then to 100 K, and relaxed it. r²SCAN at 500 eV (PAW, Γ point, dipole correction) then relaxed it for up to 12 steps, towards 0.12 eV/Å. Atoms tagged 0 stayed where the potentials put them, and those tagged 2 moved as one body. The undoped stacks' and crystalline oxides' values were calculated beforehand in the DFT code, with the same PAW files. A threshold shift is the vacuum step of a blank, which is the same stack with a layer of HfO₂, less this stack's.", "check_against_measurements": "This method missed its check: for six elements, differences between mean shifts were 0.32 V off, where 0.25 was allowed and predicting no change gives 0.44. That supports a large change's direction, and not its size. The other quantities are unchecked. No measured shift was compared for Po. No measured shift was compared for Zr.", "limits": "There is no silicon channel, gate metal or fixed charge, and the layer was put at the interface by hand. The potentials have no explicit long-range electrostatics. PET-MAD's energies favour large dipoles more than r²SCAN's do, so it probably exaggerates differences between layers. The slab's free faces can set its gap. The melt's height is fixed by an assumed volume for each oxide, which the added thickness mostly repeats.", "note": "This is one small glass. Its step scatters from glass to glass by 0.6 to 1.2 V, depending on the layer, so only the mean of many is a prediction. A state's shares are as the DFT code divides it among the atoms, and another division would give other shares.", "zero_of_the_shifts": "The blank only adds HfO₂ to HfO₂, which should shift nothing, yet its vacuum step lies 0.26 ± 0.05 V from that of the stack with no layer, for an unknown cause. So the zero of these shifts is unsure by about that much, and those from the blank were mostly more negative than the measured ones.", "threshold_shift_of_all_cells_V": {"mean": -0.656, "standard_error": 0.065, "cells": 125, "mean_from_the_stack_with_no_layer": -0.385}, "r2SCAN": {"vacuum_step_hafnia_less_silica_eV": -0.299, "slab_gap_eV": 3.189, "highest_filled_state_shares": {"Si": 0.0, "O": 0.94, "Hf": 0.05, "Zr": 0.01, "Po": 0.0}, "lowest_empty_state_shares": {"Si": 0.01, "O": 0.45, "Hf": 0.04, "Zr": 0.07, "Po": 0.43}, "threshold_shift_V": -1.722, "largest_force_left_eV_per_angstrom": 0.056, "dopants": {"Po": {"effective_coordination_number": 3.42, "oxygen_bond_angstrom": 2.047, "share_of_its_oxygens_on_Si": 0.15, "share_of_its_oxygens_on_Hf": 0.54}, "Zr": {"effective_coordination_number": 4.91, "oxygen_bond_angstrom": 2.055, "share_of_its_oxygens_on_Si": 0.32, "share_of_its_oxygens_on_Hf": 0.55}}, "Si_O_Si_bridges": 43, "oxygens_on_one_Si": 10, "O_O_bonds": 0}, "structure_from_the_learned_potentials": {"cell_angstrom": [10.5, 10.5, 29.0], "elements": "Si O O Si O O Si O O O O O O O O O O O Si Si O Si O O O O Si Si O O Si O O Si Si O Si O Si Si O O O O Si Si O O O O O O O Si Si O O O Si Si Si O O Si O O O Si O O O Si O Hf Hf O Hf O O O Hf O O Hf O O O O O O Hf Hf Hf O O O O Hf O Hf Hf O O Hf Hf O O Hf O Hf Hf O Hf O Hf O Hf O O O O O Hf O O Hf O O O Hf O O O O O O O O O O O Hf O Hf O O Zr O Po Po O O O O Zr Zr Po O O Po O O O O O O O Zr", "tags": "110110010111001001101111011001000100010100000111100100100011011010001010111222122112212221121211222211121221122221121111221122121121211221221112111111111111111111111111", "positions_angstrom": [[5.232, 9.396, 10.749], [3.451, 6.665, 9.609], [6.627, 9.704, 5.202], [9.498, 2.328, 11.706], [5.807, 3.216, 12.054], [6.718, 4.893, 7.396], [4.509, 2.993, 8.11], [5.893, 2.87, 8.91], [7.6, 8.615, 7.494], [0.232, 1.346, 12.164], [4.949, 5.518, 11.391], [9.009, 9.56, 9.508], [5.556, 5.339, 5.059], [1.045, 4.351, 5.72], [4.101, 9.771, 9.64], [8.348, 3.036, 8.06], [1.243, 9.675, 5.333], [7.222, 4.611, 10.098], [9.814, 6.5, 10.198], [0.204, 8.68, 6.11], [5.347, 2.312, 18.054], [9.018, 7.247, 15.124], [2.878, 3.268, 13.128], [0.365, 7.744, 10.077], [4.457, 6.346, 7.179], [8.15, 1.526, 11.968], [3.842, 6.75, 11.199], [7.862, 9.688, 6.279], [9.864, 2.401, 6.023], [10.272, 5.17, 9.402], [4.021, 10.445, 8.219], [7.293, 3.114, 5.611], [2.915, 6.08, 5.086], [0.407, 3.672, 9.506], [3.371, 5.82, 8.242], [4.822, 3.277, 6.53], [7.117, 3.914, 8.64], [0.93, 10.328, 10.001], [1.555, 5.878, 5.976], [6.338, 4.643, 11.493], [3.652, 4.265, 8.659], [3.831, 10.454, 5.099], [1.917, 5.953, 7.557], [3.85, 1.557, 8.309], [6.113, 4.17, 6.058], [1.291, 0.279, 11.528], [6.518, 8.82, 9.942], [6.001, 4.355, 15.837], [9.224, 5.728, 14.392], [1.891, 1.73, 5.952], [5.171, 9.845, 7.237], [1.61, 3.746, 10.583], [8.015, 0.734, 6.768], [0.844, 2.901, 6.456], [8.962, 5.202, 12.889], [9.223, 9.119, 5.601], [2.683, 10.059, 7.384], [0.941, 3.118, 8.07], [0.072, 9.164, 9.298], [7.835, 8.509, 9.102], [2.395, 0.167, 5.897], [2.549, 6.603, 12.137], [9.78, 6.212, 11.832], [8.362, 2.306, 6.589], [9.265, 0.187, 16.575], [4.749, 7.971, 5.18], [0.517, 7.113, 5.718], [4.431, 6.442, 5.565], [8.427, 7.037, 9.527], [0.293, 8.938, 7.717], [9.79, 2.701, 10.163], [5.069, 9.499, 5.638], [7.548, 3.972, 19.902], [6.32, 2.262, 19.821], [9.046, 3.731, 18.572], [3.748, 9.046, 22.121], [4.865, 7.297, 22.41], [6.23, 0.294, 23.883], [5.023, 7.307, 20.353], [3.746, 5.551, 22.122], [4.863, 0.296, 22.408], [0.159, 2.133, 18.265], [7.821, 1.819, 14.688], [7.529, 9.04, 23.511], [3.748, 2.048, 22.12], [5.199, 2.291, 14.561], [8.998, 5.543, 22.122], [6.274, 2.04, 21.924], [8.673, 0.29, 23.933], [8.138, 3.106, 16.967], [9.484, 0.298, 18.588], [2.28, 9.044, 23.515], [1.171, 5.444, 19.736], [3.424, 3.798, 23.934], [2.213, 7.105, 19.551], [5.082, 3.825, 20.374], [8.673, 3.789, 23.932], [4.862, 3.799, 22.408], [8.678, 7.292, 23.939], [7.525, 2.039, 23.509], [6.492, 2.339, 16.315], [7.482, 7.218, 19.988], [8.156, 1.683, 19.174], [2.277, 2.046, 23.51], [5.956, 9.097, 15.703], [0.981, 3.797, 23.884], [8.999, 9.04, 22.121], [1.833, 9.066, 19.773], [2.729, 1.666, 17.119], [10.117, 7.292, 22.413], [10.113, 3.791, 22.409], [1.028, 9.035, 21.931], [7.528, 5.541, 23.511], [0.042, 0.417, 20.336], [6.191, 8.766, 19.61], [3.429, 7.299, 23.941], [1.36, 2.075, 19.911], [0.24, 4.898, 17.975], [1.388, 9.498, 12.482], [5.446, 0.272, 19.911], [6.276, 9.038, 21.927], [6.236, 7.292, 23.884], [4.106, 0.508, 17.913], [2.255, 3.72, 19.108], [6.231, 3.795, 23.882], [2.277, 5.547, 23.514], [0.296, 2.682, 15.586], [1.024, 2.04, 21.926], [0.323, 9.069, 18.522], [6.414, 6.134, 16.751], [6.275, 5.542, 21.926], [6.415, 10.058, 14.072], [1.026, 5.54, 21.928], [5.15, 5.728, 18.144], [2.964, 4.296, 15.828], [3.423, 0.298, 23.933], [8.997, 2.039, 22.118], [10.174, 6.891, 20.162], [0.986, 7.291, 23.889], [0.982, 0.296, 23.883], [7.92, 5.678, 18.051], [6.236, 5.564, 19.81], [7.388, 7.489, 15.243], [10.113, 0.291, 22.409], [9.851, 8.158, 14.069], [4.841, 7.153, 15.63], [6.462, 1.257, 13.046], [3.923, 9.523, 16.129], [4.38, 4.215, 14.398], [3.157, 7.7, 16.696], [2.646, 0.573, 19.633], [5.964, 0.334, 16.75], [2.74, 0.988, 11.463], [5.549, 0.218, 11.578], [1.63, 3.311, 17.014], [1.16, 7.72, 13.228], [9.745, 1.123, 14.906], [2.087, 7.678, 14.891], [9.514, 3.697, 12.62], [3.362, 2.898, 11.246], [7.371, 5.301, 12.556], [3.552, 9.085, 18.546], [4.599, 8.142, 11.56], [8.175, 9.384, 19.066], [6.325, 8.186, 17.621], [10.374, 3.762, 20.346], [9.545, 7.355, 16.634], [9.052, 7.528, 18.636]]}, "structure_after_r2SCAN": {"cell_angstrom": [10.5, 10.5, 29.0], "elements": "Si O O Si O O Si O O O O O O O O O O O Si Si O Si O O O O Si Si O O Si O O Si Si O Si O Si Si O O O O Si Si O O O O O O O Si Si O O O Si Si Si O O Si O O O Si O O O Si O Hf Hf O Hf O O O Hf O O Hf O O O O O O Hf Hf Hf O O O O Hf O Hf Hf O O Hf Hf O O Hf O Hf Hf O Hf O Hf O Hf O O O O O Hf O O Hf O O O Hf O O O O O O O O O O O Hf O Hf O O Zr O Po Po O O O O Zr Zr Po O O Po O O O O O O O Zr", "tags": "110110010111001001101111011001000100010100000111100100100011011010001010111222122112212221121211222211121221122221121111221122121121211221221112111111111111111111111111", "positions_angstrom": [[5.24, 9.368, 10.734], [3.502, 6.652, 9.61], [6.627, 9.704, 5.202], [9.54, 2.174, 11.622], [5.857, 3.112, 12.015], [6.718, 4.893, 7.396], [4.509, 2.993, 8.11], [5.884, 2.891, 8.923], [7.6, 8.615, 7.494], [0.277, 1.215, 12.121], [5.064, 5.455, 11.346], [9.04, 9.517, 9.527], [5.556, 5.339, 5.059], [1.045, 4.351, 5.72], [4.103, 9.742, 9.63], [8.348, 3.036, 8.06], [1.243, 9.675, 5.333], [7.303, 4.564, 10.108], [9.763, 6.418, 10.134], [0.204, 8.68, 6.11], [5.931, 1.923, 18.041], [9.494, 6.965, 15.071], [3.093, 3.299, 13.181], [0.344, 7.641, 10.035], [4.457, 6.346, 7.179], [8.187, 1.36, 11.775], [3.964, 6.676, 11.173], [7.862, 9.688, 6.279], [9.864, 2.401, 6.023], [10.217, 5.118, 9.287], [4.021, 10.445, 8.219], [7.293, 3.114, 5.611], [2.915, 6.08, 5.086], [0.435, 3.675, 9.506], [3.371, 5.82, 8.242], [4.822, 3.277, 6.53], [7.117, 3.914, 8.64], [1.015, 10.191, 10.019], [1.555, 5.878, 5.976], [6.422, 4.533, 11.5], [3.652, 4.265, 8.659], [3.831, 10.454, 5.099], [1.917, 5.953, 7.557], [3.85, 1.557, 8.309], [6.113, 4.17, 6.058], [1.436, 0.254, 11.486], [6.533, 8.835, 9.925], [6.537, 4.091, 15.72], [9.464, 5.48, 14.307], [1.891, 1.73, 5.952], [5.171, 9.845, 7.237], [1.623, 3.842, 10.596], [8.015, 0.734, 6.768], [0.844, 2.901, 6.456], [9.036, 5.024, 12.828], [9.223, 9.119, 5.601], [2.683, 10.059, 7.384], [0.941, 3.118, 8.07], [0.091, 9.086, 9.31], [7.846, 8.5, 9.096], [2.395, 0.167, 5.897], [2.71, 6.466, 12.149], [9.677, 6.016, 11.7], [8.362, 2.306, 6.589], [9.831, -0.148, 16.461], [4.749, 7.971, 5.18], [0.517, 7.113, 5.718], [4.431, 6.442, 5.565], [8.389, 7.005, 9.474], [0.293, 8.938, 7.717], [9.883, 2.609, 10.111], [5.069, 9.499, 5.638], [8.171, 3.537, 19.813], [6.957, 1.802, 19.781], [9.655, 3.292, 18.512], [4.401, 8.58, 22.074], [5.518, 6.832, 22.362], [6.883, -0.171, 23.835], [5.674, 6.862, 20.292], [4.399, 5.085, 22.074], [5.516, -0.169, 22.36], [0.755, 1.706, 18.2], [8.188, 1.534, 14.588], [8.182, 8.574, 23.463], [4.401, 1.583, 22.072], [5.504, 2.05, 14.548], [9.651, 5.078, 22.074], [6.927, 1.575, 21.876], [9.326, -0.175, 23.885], [8.691, 2.659, 16.916], [10.096, -0.152, 18.48], [2.933, 8.579, 23.467], [1.814, 5.028, 19.727], [4.077, 3.333, 23.886], [2.802, 6.707, 19.506], [5.725, 3.372, 20.322], [9.326, 3.323, 23.884], [5.516, 3.334, 22.36], [9.331, 6.827, 23.891], [8.178, 1.574, 23.461], [6.971, 2.082, 16.272], [8.133, 6.754, 19.9], [8.794, 1.22, 19.137], [2.93, 1.581, 23.462], [6.453, 8.822, 15.614], [1.634, 3.331, 23.836], [9.652, 8.574, 22.074], [2.354, 8.678, 19.735], [3.317, 1.307, 17.066], [10.77, 6.826, 22.366], [10.766, 3.326, 22.361], [1.681, 8.57, 21.883], [8.181, 5.075, 23.463], [0.703, -0.09, 20.242], [6.862, 8.331, 19.594], [4.082, 6.833, 23.893], [1.952, 1.647, 19.863], [0.82, 4.519, 17.968], [1.731, 9.574, 12.528], [6.074, -0.181, 19.84], [6.929, 8.573, 21.879], [6.889, 6.827, 23.836], [4.669, 0.128, 17.866], [2.85, 3.298, 19.072], [6.884, 3.329, 23.834], [2.93, 5.082, 23.466], [0.791, 2.445, 15.565], [1.677, 1.575, 21.878], [0.925, 8.62, 18.392], [6.947, 5.846, 16.725], [6.928, 5.076, 21.878], [6.729, 9.761, 13.903], [1.679, 5.075, 21.88], [5.734, 5.307, 18.093], [3.498, 4.06, 15.903], [4.077, -0.168, 23.885], [9.65, 1.574, 22.07], [10.809, 6.463, 20.127], [1.639, 6.826, 23.842], [1.635, -0.169, 23.836], [8.498, 5.286, 17.92], [6.823, 5.112, 19.76], [7.909, 7.332, 15.244], [10.766, -0.175, 22.361], [10.311, 7.88, 14.003], [5.348, 6.813, 15.569], [6.648, 1.015, 13.022], [4.468, 9.218, 16.137], [4.817, 3.996, 14.419], [3.718, 7.39, 16.726], [3.27, 0.175, 19.584], [6.536, 0.047, 16.61], [2.772, 1.125, 11.273], [5.512, 0.162, 11.61], [2.187, 2.939, 16.997], [1.672, 7.776, 13.335], [10.155, 0.964, 14.877], [2.578, 7.655, 14.989], [9.532, 3.502, 12.574], [3.392, 3.018, 11.275], [7.409, 5.131, 12.641], [4.005, 8.692, 18.458], [4.655, 8.089, 11.546], [8.804, 8.905, 18.915], [6.725, 7.856, 17.59], [10.989, 3.304, 20.289], [10.131, 6.957, 16.53], [9.705, 7.043, 18.567]]}, "run_times": ["melt and quench of 2 cells with the learned potential PET-MAD, 64 runs (168 atoms): 2,238 to 5,325 s each on 4 vCPUs (AMD EPYC, Intel Xeon).", "r²SCAN relaxation, 127 runs (168 atoms): 553 to 5,381 s each on 16 vCPUs (AMD EPYC, Intel Xeon).", "HSE06 single point, 4 runs (168 atoms): 785 to 1,457 s each on 16 vCPUs (AMD EPYC, Intel Xeon)."]}